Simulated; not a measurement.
{"material": "amorphous SiO₂/largely crystalline HfO₂ with an oxide layer of 75% Ca and 25% W", "family": "dipole layers between amorphous silica and largely crystalline hafnia", "design": {"dopant": "W", "codopant": "Ca", "share": 75}, "added_cations_1e14_per_cm2": {"Ca": 5.44, "W": 1.81}, "method": "Learned potentials made this structure. NEP89 quenched the two films, and PET-MAD relaxed them, and then, with every mass set to 25 u, melted the middle of the stack at 5000 K, held it at 3200 K for 4.5 ps, cooled it to 1400 K in 9 ps and then to 100 K, and relaxed it. r²SCAN at 500 eV (PAW, Γ point, dipole correction) then relaxed it for up to 12 steps, towards 0.12 eV/Å. Atoms tagged 0 stayed where the potentials put them, and those tagged 2 moved as one body. The undoped stacks' and crystalline oxides' values were calculated beforehand in the DFT code, with the same PAW files. A threshold shift is the vacuum step of a blank, which is the same stack with a layer of HfO₂, less this stack's.", "check_against_measurements": "This method missed its check: for six elements, differences between mean shifts were 0.32 V off, where 0.25 was allowed and predicting no change gives 0.44. That supports a large change's direction, and not its size. The other quantities are unchecked. No measured shift was compared for Ca. No measured shift was compared for W.", "limits": "There is no silicon channel, gate metal or fixed charge, and the layer was put at the interface by hand. The potentials have no explicit long-range electrostatics. PET-MAD's energies favour large dipoles more than r²SCAN's do, so it probably exaggerates differences between layers. The slab's free faces can set its gap. The melt's height is fixed by an assumed volume for each oxide, which the added thickness mostly repeats.", "note": "This is one small glass. Its step scatters from glass to glass by 0.6 to 1.2 V, depending on the layer, so only the mean of many is a prediction. A state's shares are as the DFT code divides it among the atoms, and another division would give other shares.", "zero_of_the_shifts": "The blank only adds HfO₂ to HfO₂, which should shift nothing, yet its vacuum step lies 0.26 ± 0.05 V from that of the stack with no layer, for an unknown cause. So the zero of these shifts is unsure by about that much, and those from the blank were mostly more negative than the measured ones.", "threshold_shift_of_all_cells_V": {"mean": -0.67, "standard_error": 0.084, "cells": 128, "mean_from_the_stack_with_no_layer": -0.406}, "r2SCAN": {"vacuum_step_hafnia_less_silica_eV": 0.275, "slab_gap_eV": 3.299, "highest_filled_state_shares": {"O": 0.96, "Si": 0.0, "Hf": 0.04, "Ca": 0.0, "W": 0.0}, "lowest_empty_state_shares": {"O": 0.39, "Si": 0.01, "Hf": 0.08, "Ca": 0.01, "W": 0.51}, "threshold_shift_V": -1.919, "largest_force_left_eV_per_angstrom": 2.166, "dopants": {"Ca": {"effective_coordination_number": 5.08, "oxygen_bond_angstrom": 2.363, "share_of_its_oxygens_on_Si": 0.62, "share_of_its_oxygens_on_Hf": 0.38}, "W": {"effective_coordination_number": 4.02, "oxygen_bond_angstrom": 1.81, "share_of_its_oxygens_on_Si": 0.0, "share_of_its_oxygens_on_Hf": 0.62}}, "Si_O_Si_bridges": 42, "oxygens_on_one_Si": 12, "O_O_bonds": 0}, "structure_from_the_learned_potentials": {"cell_angstrom": [10.5, 10.5, 29.0], "elements": "O O O O O O Si Si Si O O O Si O Si Si Si Si O O O O O Si O O O Si O O Si O O O Si O O O Si O O Si O O O O O Si Si O Si O O O O O Si O O Si O Si O Si Si Si O O Si O O O O Hf Hf O Hf Hf O O Hf O O O Hf O O O O O O O Hf O Hf O O O O O Hf Hf O O O Hf Hf Hf O Hf O Hf O O O Hf O Hf O O O O O Hf O O O O O Hf O O Hf O Hf O O O Hf O O Hf Hf O O O O Ca Ca O O O O Ca O O Ca O Ca Ca W O O W", "tags": "11001100000011010001100001110101101101101100000100001011100001010101011112222112122221212122212121222122211211112112121221211112221211111111221211111111111111111111", "positions_angstrom": [[2.798, 4.283, 13.136], [3.151, 5.518, 10.677], [2.245, 6.961, 5.859], [9.739, 0.756, 5.072], [0.296, 1.283, 10.626], [7.49, 10.156, 9.617], [4.377, 3.445, 6.64], [8.325, 4.834, 6.421], [2.793, 5.748, 6.788], [3.972, 4.904, 6.008], [1.731, 2.239, 8.711], [9.006, 8.667, 5.4], [4.302, 0.363, 13.631], [4.067, 9.537, 12.656], [6.05, 4.673, 8.649], [6.937, 1.142, 14.415], [5.438, 9.182, 6.477], [8.047, 7.608, 6.197], [8.058, 1.578, 6.843], [1.748, 3.292, 11.096], [3.921, 7.965, 10.38], [2.16, 9.079, 7.61], [0.265, 2.458, 6.649], [9.608, 6.411, 8.432], [4.755, 3.789, 8.201], [7.039, 3.928, 9.737], [10.472, 9.941, 12.243], [0.812, 10.275, 10.954], [3.973, 8.956, 5.802], [8.705, 4.665, 11.956], [6.451, 1.424, 6.721], [8.155, 2.206, 11.395], [4.125, 10.428, 15.166], [10.213, 9.863, 7.28], [9.698, 5.948, 11.627], [9.997, 3.434, 9.527], [1.187, 9.284, 5.202], [5.485, 6.006, 9.397], [2.65, 2.888, 14.044], [9.506, 5.06, 7.534], [9.36, 6.34, 10.029], [2.162, 4.731, 11.707], [5.422, 9.258, 8.12], [1.712, 4.614, 7.259], [3.032, 2.526, 6.527], [6.487, 8.022, 6.07], [5.645, 2.652, 6.009], [3.938, 6.51, 9.641], [9.346, 2.083, 5.983], [3.34, 6.514, 8.1], [2.411, 8.58, 6.074], [6.914, 4.845, 7.268], [5.822, 0.86, 13.277], [8.411, 7.38, 7.806], [0.21, 9.363, 9.723], [6.438, 2.607, 15.089], [0.802, 2.694, 9.944], [0.404, 7.352, 8.203], [8.251, 6.157, 5.484], [1.647, 2.975, 7.282], [6.047, 0.08, 5.917], [3.846, 9.452, 11.053], [5.942, 1.275, 8.254], [7.511, 3.653, 11.312], [10.173, 9.781, 5.659], [5.985, 10.371, 9.153], [8.738, 3.546, 5.499], [8.534, 1.216, 14.184], [0.667, 8.96, 8.224], [6.316, 3.84, 12.362], [4.922, 10.43, 10.355], [3.31, 1.606, 13.252], [5.308, 9.685, 20.266], [1.968, 4.436, 22.395], [8.965, 4.43, 22.401], [0.216, 0.295, 22.104], [0.221, 7.02, 23.496], [5.806, 6.58, 17.062], [10.262, 3.448, 17.779], [7.219, 5.545, 22.116], [6.928, 4.45, 14.152], [7.219, 0.296, 22.11], [5.47, 5.876, 23.928], [0.2, 3.017, 21.912], [3.717, 1.767, 23.496], [8.968, 4.247, 20.211], [1.966, 0.627, 23.913], [10.427, 0.454, 17.501], [5.465, 3.064, 23.881], [8.648, 4.456, 15.122], [1.976, 8.32, 23.86], [3.735, 8.269, 21.908], [0.212, 1.768, 23.495], [6.854, 10.46, 15.524], [3.726, 7.022, 23.496], [7.273, 3.53, 17.698], [8.972, 8.317, 23.873], [5.2, 1.47, 17.387], [1.972, 5.88, 23.919], [1.96, 3.066, 23.862], [5.471, 9.682, 22.392], [0.245, 10.312, 19.347], [8.968, 0.622, 23.921], [3.721, 0.296, 22.102], [5.476, 8.318, 23.871], [7.254, 3.264, 19.729], [7.21, 0.007, 19.82], [5.471, 4.431, 22.404], [3.44, 3.105, 15.473], [4.062, 1.344, 19.208], [3.478, 3.026, 18.349], [5.269, 9.939, 16.797], [5.463, 0.622, 23.919], [1.331, 1.598, 19.477], [1.82, 4.367, 20.207], [7.215, 1.768, 23.503], [5.896, 1.677, 19.911], [8.967, 9.681, 22.394], [8.323, 7.696, 15.151], [8.974, 5.874, 23.925], [3.725, 3.017, 21.915], [2.5, 7.688, 17.539], [3.723, 5.544, 22.111], [3.698, 8.568, 19.557], [5.71, 5.078, 15.551], [5.564, 4.373, 20.274], [7.629, 6.25, 17.583], [8.959, 3.065, 23.879], [7.213, 3.015, 21.918], [1.969, 9.686, 22.388], [5.592, 8.037, 15.478], [0.218, 5.542, 22.11], [3.743, 4.791, 19.592], [2.0, 9.54, 20.184], [0.249, 3.244, 19.755], [3.51, 6.66, 19.695], [9.021, 9.767, 20.283], [4.667, 5.106, 17.779], [8.904, 4.814, 17.02], [3.599, 10.248, 18.162], [0.215, 8.267, 21.91], [7.224, 7.022, 23.503], [5.018, 3.347, 16.666], [7.225, 8.266, 21.913], [9.342, 7.25, 12.448], [2.384, 10.097, 10.811], [7.365, 9.126, 12.95], [9.685, 9.246, 14.118], [8.371, 1.264, 17.066], [0.669, 8.631, 15.611], [1.127, 2.524, 14.434], [6.607, 6.39, 13.352], [0.764, 5.55, 11.846], [8.522, 1.714, 9.325], [7.029, 10.09, 17.972], [8.49, 1.651, 19.433], [9.966, 2.185, 12.856], [5.12, 8.184, 17.99], [1.399, 2.026, 16.796], [8.573, 8.737, 10.97], [6.907, 7.926, 14.178], [10.488, 8.432, 18.453], [0.081, 6.029, 16.888], [0.811, 7.674, 17.088]]}, "structure_after_r2SCAN": {"cell_angstrom": [10.5, 10.5, 29.0], "elements": "O O O O O O Si Si Si O O O Si O Si Si Si Si O O O O O Si O O O Si O O Si O O O Si O O O Si O O Si O O O O O Si Si O Si O O O O O Si O O Si O Si O Si Si Si O O Si O O O O Hf Hf O Hf Hf O O Hf O O O Hf O O O O O O O Hf O Hf O O O O O Hf Hf O O O Hf Hf Hf O Hf O Hf O O O Hf O Hf O O O O O Hf O O O O O Hf O O Hf O Hf O O O Hf O O Hf Hf O O O O Ca Ca O O O O Ca O O Ca O Ca Ca W O O W", "tags": "11001100000011010001100001110101101101101100000100001011100001010101011112222112122221212122212121222122211211112112121221211112221211111111221211111111111111111111", "positions_angstrom": [[2.679, 4.196, 13.102], [3.118, 5.487, 10.662], [2.245, 6.961, 5.859], [9.739, 0.756, 5.072], [0.252, 1.249, 10.712], [7.446, 10.134, 9.67], [4.377, 3.445, 6.64], [8.325, 4.834, 6.421], [2.793, 5.748, 6.788], [3.972, 4.904, 6.008], [1.731, 2.239, 8.711], [9.006, 8.667, 5.4], [4.277, 0.381, 13.569], [4.086, 9.545, 12.636], [6.05, 4.673, 8.649], [6.886, 1.276, 14.327], [5.438, 9.182, 6.477], [8.047, 7.608, 6.197], [8.058, 1.578, 6.843], [1.523, 3.378, 11.044], [3.901, 7.944, 10.392], [2.16, 9.079, 7.61], [0.265, 2.458, 6.649], [9.608, 6.411, 8.432], [4.755, 3.789, 8.201], [7.031, 3.939, 9.724], [10.534, 9.865, 12.352], [0.806, 10.25, 11.031], [3.973, 8.956, 5.802], [8.781, 4.628, 11.875], [6.451, 1.424, 6.721], [7.944, 2.303, 11.507], [4.073, 10.509, 15.112], [10.213, 9.863, 7.28], [9.696, 5.973, 11.582], [9.875, 3.232, 9.364], [1.187, 9.284, 5.202], [5.464, 5.988, 9.41], [2.54, 2.79, 13.977], [9.506, 5.06, 7.534], [9.423, 6.184, 9.98], [2.09, 4.743, 11.687], [5.422, 9.258, 8.12], [1.712, 4.614, 7.259], [3.032, 2.526, 6.527], [6.487, 8.022, 6.07], [5.645, 2.652, 6.009], [3.918, 6.494, 9.646], [9.346, 2.083, 5.983], [3.34, 6.514, 8.1], [2.411, 8.58, 6.074], [6.914, 4.845, 7.268], [5.758, 0.991, 13.204], [8.411, 7.38, 7.806], [0.237, 9.375, 9.734], [6.352, 2.697, 15.039], [0.699, 2.602, 9.901], [0.404, 7.352, 8.203], [8.251, 6.157, 5.484], [1.647, 2.975, 7.282], [6.047, 0.08, 5.917], [3.827, 9.437, 11.051], [5.942, 1.275, 8.254], [7.434, 3.786, 11.317], [10.173, 9.781, 5.659], [5.962, 10.359, 9.163], [8.738, 3.546, 5.499], [8.501, 1.421, 14.185], [0.667, 8.96, 8.224], [6.285, 4.307, 12.316], [4.871, 10.433, 10.328], [3.231, 1.57, 13.141], [5.28, 9.835, 20.117], [1.904, 4.533, 22.238], [8.901, 4.527, 22.244], [0.152, 0.392, 21.947], [0.158, 7.117, 23.34], [5.422, 6.641, 16.801], [10.139, 3.583, 17.643], [7.155, 5.642, 21.96], [6.808, 4.716, 14.17], [7.155, 0.393, 21.954], [5.407, 5.973, 23.771], [0.137, 3.114, 21.756], [3.654, 1.864, 23.339], [8.871, 4.37, 20.072], [1.902, 0.724, 23.757], [10.346, 0.419, 17.008], [5.401, 3.161, 23.724], [8.591, 4.334, 14.997], [1.912, 8.417, 23.703], [3.671, 8.366, 21.751], [0.149, 1.865, 23.339], [6.805, 10.491, 15.357], [3.662, 7.119, 23.339], [7.211, 3.671, 17.557], [8.908, 8.414, 23.717], [5.143, 1.495, 17.305], [1.908, 5.977, 23.763], [1.896, 3.163, 23.706], [5.408, 9.778, 22.235], [0.3, 10.155, 18.897], [8.904, 0.719, 23.764], [3.657, 0.393, 21.945], [5.412, 8.415, 23.714], [7.147, 3.43, 19.574], [7.234, 0.14, 19.67], [5.407, 4.528, 22.247], [3.263, 3.018, 15.432], [4.085, 1.342, 19.106], [3.364, 3.001, 18.312], [5.203, 9.954, 16.742], [5.399, 0.718, 23.762], [1.019, 1.541, 19.133], [1.694, 4.317, 20.042], [7.152, 1.865, 23.346], [5.88, 1.793, 19.786], [8.903, 9.778, 22.237], [8.854, 8.752, 15.366], [8.91, 5.971, 23.768], [3.662, 3.114, 21.758], [3.059, 6.795, 16.38], [3.659, 5.641, 21.954], [3.657, 8.614, 19.543], [5.29, 5.095, 15.325], [5.459, 4.52, 20.148], [7.37, 6.35, 16.954], [8.895, 3.162, 23.722], [7.15, 3.112, 21.761], [1.906, 9.783, 22.231], [5.672, 8.275, 15.507], [0.154, 5.639, 21.954], [3.599, 4.862, 19.468], [1.981, 9.676, 20.082], [0.051, 3.223, 19.631], [3.119, 6.738, 19.354], [9.093, 9.847, 19.967], [4.64, 5.027, 17.727], [8.846, 4.966, 16.805], [3.511, 10.23, 18.066], [0.152, 8.364, 21.754], [7.16, 7.119, 23.346], [4.897, 3.369, 16.553], [7.161, 8.363, 21.756], [9.192, 7.218, 12.337], [2.377, 10.093, 10.817], [7.278, 9.301, 12.978], [10.445, 10.284, 14.678], [8.272, 1.476, 16.929], [1.233, 8.484, 15.045], [1.024, 2.34, 14.354], [7.224, 6.721, 14.124], [0.765, 5.642, 11.904], [8.33, 1.702, 9.415], [6.978, 10.193, 17.844], [8.43, 1.813, 19.282], [9.79, 2.69, 12.891], [4.992, 8.2, 17.965], [1.353, 2.212, 16.818], [8.648, 8.997, 11.266], [7.312, 8.503, 14.553], [11.471, 8.409, 17.897], [0.092, 6.063, 16.378], [1.352, 7.414, 16.416]]}, "run_times": ["melt and quench of 2 cells with the learned potential PET-MAD, 64 runs (164 atoms): 2,000 to 4,723 s each on 4 vCPUs (AMD EPYC, Intel Xeon).", "r²SCAN relaxation, 128 runs (164 atoms): 108 to 701 s each on 16 vCPUs (AMD EPYC, Intel Xeon).", "HSE06 single point, 4 runs (164 atoms): 412 to 460 s each on 16 vCPUs (AMD EPYC)."]}